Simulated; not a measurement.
{"formula": "CsHfCl5", "space_group": "Immm", "property": "effective masses", "method": {"name": "r²SCAN+rVV10 without spin–orbit coupling or phonons, as the bare bands' conductivity masses, averaged over each edge's carriers at 300 K", "program": "The DFT code and BoltzTraP2 26.3.1", "known_error": "We have no test on bands as narrow as its holes', whose masses depend strongly on the functional, and whose real carriers often hop as small polarons, while in our tests the electrons' masses of 12 semiconductors were 8% off HSE06's."}, "notes": ["A carrier's mass is the harmonic mean over directions.", "The distance to the next band is the least at one k-point, among the states within 0.1 eV of the edge.", "Coordinates of k are in the reciprocal axes of the conventional cell.", "The remaining notes are on the crystal's structure and ground state.", "The gap of a halide in r²SCAN+rVV10 is typically 25 to 35% too narrow, by our tests.", "With spin–orbit coupling a gap in r²SCAN+rVV10 is usually too narrow, so it needn't be nearer the real one than the gap without."], "caution": "The crystal's structure or ground state is in some doubt; see the notes after the results.", "structure": {"cell": {"a": 5.138, "b": 7.348, "c": 11.202}, "sites": [["Cs", "2a", 0, 0, 0], ["Hf", "2c", 0.5, 0.5, 0], ["Cl", "2d", 0.5, 0, 0.5], ["Cl", "8l", 0, 0.2346, 0.3503]], "relaxed_in": "r²SCAN+rVV10", "starting_structure": "a calculated one from the Alexandria database"}, "values": {"electron_mass_mₑ": 1.4, "electron_masses_by_direction_mₑ": {"along a": 0.66, "along c": 2.5, "along b": 5.0}, "electron_density_of_states_mass_mₑ": 2.9, "effective_density_of_conduction_states_at_300_K_per_cm3": 1.2e+20, "conduction_bottom_at": "Γ", "distance_to_the_next_conduction_band_eV": 0.01, "hole_mass_mₑ": 3.6, "hole_masses_by_direction_mₑ": {"along b": 1.8, "along a": 5.1, "along c": 13}, "hole_density_of_states_mass_mₑ": 6.1, "effective_density_of_valence_states_at_300_K_per_cm3": 3.7e+20, "valence_top_at": "near k = (0.51, 0, 0)", "distance_to_the_next_valence_band_eV": 0.09}, "ground_state": {"method": "r²SCAN+rVV10", "program": "dft", "energy_above_hull_meV_per_atom": 77, "magnetic_order": "none"}, "notes_on_the_results": {"notes": ["The remaining notes are on the crystal's structure and ground state.", "The crystal's strongest bonds, judged by their lengths, formed layers before its relaxation, and now form a three-dimensional network."]}, "run_times": {"this_property": ["r²SCAN+rVV10 single point with band energies, 2 runs (7 atoms, 45 k-points): 7 s (bands at 1 k-point) and 12 s (bands at 54 k-points) on 4 vCPUs (Intel Xeon).", "r²SCAN+rVV10 single point with band energies, 4 runs (7 atoms, 45 k-points): from 6 s (bands at 320 k-points) to 8 s (bands at 255 k-points) on 16 vCPUs (Intel Xeon), summing to 27 s.", "BoltzTraP2, band interpolation and Boltzmann transport (7 atoms, 6 bands, 558 irreducible k-points): 6 s on 4 vCPUs (Intel Xeon).", "Together these used 8.9 vCPU-minutes."]}}